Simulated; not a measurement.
{"formula": "Sr12Au5In", "space_group": "Immm", "property": "electric field gradients and quadrupole couplings", "method": {"name": "r²SCAN", "program": "dft", "known_error": "These runs use's own PAW data, which differ from the ground state's."}, "notes": ["The gradients are for atoms at rest. Vzz is the tensor's principal value of largest size. A coupling is the size of eQVzz/h, for the isotope's tabulated quadrupole moment Q (Stone, IAEA, INDC(NDS)-0833, 2021). A site's number counts its element's sites in the structure's order.", "Spin–orbit coupling is left out, which can move the gradients at and beside Au and In. In our tests it moved some heavy elements' by next to nothing, and Bi's in Bi₂Se₃ by over half."], "caution": "Some of these results are doubtful; see the notes after them.", "values": {"sites": {"Sr1": {"Vzz_1e21_V_per_m2": -4.49, "asymmetry": 0.56, "isotope": "87Sr", "quadrupole_coupling_size_MHz": 33.1, "highest_NQR_line_MHz": 5.38}, "Sr2": {"Vzz_1e21_V_per_m2": -2.79, "asymmetry": 0.35, "isotope": "87Sr", "quadrupole_coupling_size_MHz": 20.6, "highest_NQR_line_MHz": 3.4}, "Sr3": {"Vzz_1e21_V_per_m2": -3.42, "asymmetry": 0.31, "isotope": "87Sr", "quadrupole_coupling_size_MHz": 25.2, "highest_NQR_line_MHz": 4.17}, "Au1": {"Vzz_1e21_V_per_m2": 4.83, "asymmetry": 0.76, "Vzz_axis": "along b (towards a neighbouring Au)", "isotope": "197Au", "quadrupole_coupling_size_MHz": 63.9, "highest_NQR_line_MHz": 34.9}, "Au2": {"Vzz_1e21_V_per_m2": -4.71, "asymmetry": 0.29, "Vzz_axis": "along a", "isotope": "197Au", "quadrupole_coupling_size_MHz": 62.4, "highest_NQR_line_MHz": 31.6}, "Au3": {"Vzz_1e21_V_per_m2": -7.6, "asymmetry": 0.89, "Vzz_axis": "along b", "isotope": "197Au", "quadrupole_coupling_size_MHz": 101, "highest_NQR_line_MHz": 56.5}, "In": {"Vzz_1e21_V_per_m2": -7.3, "asymmetry": 0.71, "isotope": "115In", "quadrupole_coupling_size_MHz": 136, "highest_NQR_line_MHz": 21.8}}}, "structure": {"cell": {"a": 10.264, "b": 10.958, "c": 11.671}, "sites": [["Sr", "8l", 0, 0.1848, 0.2388], ["Sr", "8m", 0.3114, 0, 0.3392], ["Sr", "8n", 0.2815, 0.1743, 0], ["Au", "2a", 0, 0, 0], ["Au", "4g", 0, 0.3286, 0], ["Au", "4j", 0.5, 0, 0.1268], ["In", "2c", 0.5, 0.5, 0]], "relaxed_in": "r²SCAN", "starting_structure": "a calculated one from the Alexandria database"}, "ground_state": {"method": "r²SCAN", "program": "dft", "energy_above_hull_meV_per_atom": 45, "magnetic_order": "none"}, "notes_on_the_results": {"notes": ["By Löwdin's projections in the DFT code, Au1's d orbitals hold 9.73 electrons, and dxy + dx²−y² − (dxz + dyz)/2 − dz² is −0.02, with z along the axis of Vzz; Au2's d orbitals hold 9.69 electrons, and dxy + dx²−y² − (dxz + dyz)/2 − dz² is +0.01, with z along the axis of Vzz; Au3's d orbitals hold 9.70 electrons, and dxy + dx²−y² − (dxz + dyz)/2 − dz² is −0.01, with z along the axis of Vzz. These counts move charge from anions to cations, so they compare only between sites with like neighbours, and to about 0.03 electron. A positive imbalance makes Vzz more positive, but uneven p orbitals, which aren't counted, often outweigh it.", "The gradient at Au1, Au2 and Au3 is less sure than the known error says. Those of linear gold(I) were 11 to 38% too small, and those of square-planar gold(III) up to 1.9 mm/s off, most of all where the measured one is near zero.", "At Sr1, Sr2, Sr3 and In, a coarser mesh of k-points may change the gradient by up to a quarter, or by 0.04 × 10²¹ V/m² where it is small.", "Where the asymmetry is near 1, Vzz's sign and axis say little."]}, "run_times": {"this_property": ["r²SCAN single point with electric field gradients (18 atoms, 288 k-points): 7.8 min on 4 vCPUs (Intel Xeon).", "r²SCAN single point with electric field gradients on a coarser k-mesh as a check (18 atoms, 144 k-points): 60 s on 4 vCPUs (Intel Xeon).", "r²SCAN single point (18 atoms, 144 k-points): 14 s on 16 vCPUs (AMD EPYC).", "Together these used 39 vCPU-minutes."]}}